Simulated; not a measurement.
{"material": "amorphous ZnSnO₃", "defect": "Hf in place of Sn", "method": "These results are calculated by density functional theory, in the hybrid HSE06 unless a key names another functional. The film is modelled by 6 periodic cells, with no surface, which were chosen from 8 for a low energy and a wide gap. First the learned potential PET-MAD-S 1.6 quenched them from the melt at about 60 K/ps, with springs to keep hot anions from pairing. r²SCAN then aged each by keeping whichever of over 100 local disturbances lowered it, and r²SCAN+rVV10 relaxed it to zero stress. Plain r²SCAN then relaxed its atoms once more. Each site is a random Sn atom of a cell. The film only relaxes about the defect, and isn't melted or annealed with it, so an impurity that was there during growth may be bonded otherwise. Our plane-wave PAW DFT code relaxed each charge at fixed volume and spin, first in r²SCAN (500 eV) from distorted starts and from the neighbouring charges' structures, and then in HSE06 (450 eV) from the best of those, at the k-point (¼, ¼, ¼), with Γ too for the band edges. Spin–orbit coupling and zero-point motion are left out. Charged cells have Kumagai and Oba's correction, and vertical levels that of Gake et al., both in our own code, with the film's dielectric constants from perturbation theory in r²SCAN, at Γ in one to three of its cells.", "known_error": "In our tests, mostly on vacancies, H and main-group guests in oxides and nitrides, a site's thermodynamic level in HSE06 moved by 0.05 eV in VASP at the same structures (root mean square), by 0.2 in a cell four times as large, and by 0.2 with 60% more starts, which moved a mean of six sites by 0.1. Most hardly moved, and a few by 1 eV or more. Those starts moved HSE06's vertical levels by 0.4 eV, and formation energies in both HSE06 and r²SCAN by 0.2, apart from two sites in Si₃N₄. Where we compared them, HSE06's gaps of such cells lay from about 1.5 eV under measured ones (SiO₂ and AlN) to about 1 over (Nb₂O₅), so whether a level near an edge is in a real film's gap isn't settled.", "check_against_measurements": "In HSE06, eleven vertical levels in amorphous oxides were 0.9 eV from measured absorption, photoemission and detrapping energies (root mean square), which misses our bar of 0.6, though an absorption also has the attraction that these leave out. The error in a change was 1.2 eV, against 2.1 for predicting none. HSE06's thermodynamic levels in two silicate glasses failed against redox potentials in melts: under 80% of pairs were in order, and changes were worse than predicting none. A melt compensates each charge and these cells don't, and the errors follow the defect's charge, by about 1 eV for each unit.", "definitions": "A level is the Fermi level at which two relaxed charges are equal in energy, whatever barrier lies between them. A vertical level keeps the atoms of its first charge, and has no attraction between electron and hole. Each method's edges are its own highest filled and lowest empty levels of the same cell with nothing added. They can be tail states, and they and the film's own traps can lie on the miscoordinated atoms that a fast quench leaves. U is the level at which a charge gains an electron less that at which it loses one. It is given only at sites where every carrier is on or beside the defect, and the spin on the Hf changes in both steps with no bond between anions made or broken, so its mean needn't be the difference of the mean levels. A carrier counts as spread if under about half of it lies in a sphere of 15 atoms' volume. So small a cell can't hold a shallow, hydrogen-like state. A state with no unpaired electron is spin-restricted. Each method has its own state of each charge, which is the lowest that it found, except that one with a spread carrier has to be 0.7 eV lower to count, and one with a carrier trapped elsewhere 0.5 eV. Charges that weren't tried can be lower, as the film itself can trap further carriers. A bond is any contact within 0.45 Å of the covalent radii's sum that no third atom bridges at over 80°. Formation energies have the Fermi level at the method's own valence edge, and exchange atoms with hcp Hf and grey Sn. They leave out what the glass itself gained, where undoing the defect shows a gain. If the Hf held all the change, its formal valence would be the charge plus 4. An atom's spin or share is that in its Voronoi cell.", "charges_tried": ["+1", "0", "−1"], "site": "1 of 6", "place_angstrom": [1.59, 5.22, 5.44], "bonds_of_the_Sn_that_was_there_in_r2scan": "O at 2.01, O at 2.03, O at 2.05, O at 2.06, O at 2.10, O at 2.11 Å", "the_host_cells_atoms_by_number_of_bonds_in_r2scan": {"O": {"2": 1, "3": 37, "4": 25}, "Sn": {"4": 1, "5": 3, "6": 17}, "Zn": {"4": 13, "5": 8}}, "structure_before_relaxing_made_from_the_r2scan_host": {"lattice_angstrom": [[10.799, 0.252, 0.291], [0.252, 10.941, -0.074], [0.291, -0.074, 10.643]], "positions_angstrom": {"O1": [6.51, 0.92, 1.59], "O2": [8.51, 8.46, 8.79], "O3": [3.35, 7.03, 10.05], "O4": [1.83, 7.25, 5.17], "O5": [8.7, 5.5, 8.69], "O6": [9.95, 6.02, 1.6], "O7": [6.91, 10.3, 9.82], "O8": [4.83, 1.74, 10.33], "O9": [7.88, 2.51, 9.58], "O10": [3.38, 1.54, 7.78], "O11": [5.25, 3.6, 7.55], "O12": [9.6, 1.03, 5.96], "O13": [0.93, 9.76, 4.57], "O14": [3.6, 4.59, 0.73], "O15": [1.62, 7.01, 1.68], "O16": [9.94, 3.93, 10.55], "O17": [7.92, 3.6, 6.75], "O18": [5.85, 6.64, 6.92], "O19": [7.98, 9.49, 5.99], "O20": [0.37, 5.46, 3.86], "O21": [3.72, 10.07, 10.21], "O22": [7.04, 3.66, 1.33], "O23": [10.04, 3.41, 4.67], "O24": [1.67, 1.72, 10.28], "O25": [6.2, 4.75, 9.78], "O26": [8.6, 6.66, 6.14], "O27": [9.25, 11.02, 8.39], "O28": [8.6, 8.75, 1.28], "O29": [1.96, 3.29, 6.01], "O30": [10.8, 5.48, 7.01], "O31": [9.49, 2.58, 2.19], "O32": [4.8, 1.53, 5.27], "O33": [3.15, 5.47, 6.84], "O34": [3.21, 10.28, 5.42], "O35": [1.3, 3.38, 1.96], "O36": [5.71, 9.14, 1.21], "O37": [1.4, 10.39, 7.95], "O38": [10.59, 8.8, 6.87], "O39": [5.91, 4.59, 4.98], "O40": [3.18, 5.03, 4.1], "O41": [9.2, 10.91, 3.46], "O42": [5.79, 10.15, 3.89], "O43": [6.98, 7.64, 3.64], "O44": [5.98, 7.48, 9.57], "O45": [0.38, 8.91, 0.02], "O46": [1.98, 4.32, 9.0], "O47": [11.11, 6.68, 9.24], "O48": [5.64, 9.64, 7.41], "O49": [2.97, 8.11, 7.64], "O50": [1.06, 10.74, 1.96], "O51": [4.67, 7.82, 4.86], "O52": [1.94, 1.51, 4.16], "O53": [9.42, 0.45, 0.53], "O54": [4.78, 3.0, 2.86], "O55": [8.41, 5.19, 3.49], "O56": [4.76, 6.61, 2.02], "O57": [3.22, 8.94, 2.57], "O58": [7.09, 2.25, 4.18], "O59": [9.94, 8.42, 3.5], "O60": [6.85, 1.24, 7.35], "O61": [3.83, 0.55, 2.27], "O62": [10.58, 2.77, 7.88], "O63": [7.37, 6.58, 0.84], "Sn64": [2.48, 10.59, 3.38], "Sn65": [10.82, 4.52, 8.84], "Sn66": [9.68, 7.17, 7.73], "Sn67": [8.8, 1.93, 7.72], "Sn68": [8.12, 4.8, 10.51], "Sn69": [9.74, 9.96, 5.19], "Sn70": [7.51, 10.16, 7.87], "Sn71": [2.51, 0.41, 9.1], "Sn72": [6.2, 2.79, 5.97], "Sn73": [8.1, 1.92, 0.8], "Sn74": [10.1, 9.98, 1.9], "Sn75": [10.3, 4.42, 2.87], "Sn76": [5.09, 10.94, 0.46], "Sn77": [5.5, 1.13, 3.38], "Sn78": [1.82, 8.97, 6.3], "Sn79": [7.45, 8.41, 10.55], "Sn80": [4.7, 6.2, 0.04], "Sn81": [5.17, 8.38, 2.98], "Sn82": [8.53, 7.08, 2.59], "Sn83": [4.56, 5.96, 5.49], "Zn84": [5.11, 9.93, 5.66], "Zn85": [2.45, 8.61, 0.64], "Zn86": [6.69, 4.13, 3.25], "Zn87": [0.41, 2.14, 5.58], "Zn88": [4.82, 8.05, 8.12], "Zn89": [9.0, 1.83, 4.1], "Zn90": [2.35, 6.45, 8.49], "Zn91": [0.93, 7.38, 3.45], "Zn92": [10.67, 10.22, 9.44], "Zn93": [3.22, 3.55, 7.62], "Zn94": [0.45, 1.55, 1.29], "Zn95": [11.11, 7.16, 0.51], "Zn96": [2.97, 1.35, 5.91], "Zn97": [5.0, 3.22, 0.96], "Zn98": [6.78, 5.19, 7.82], "Zn99": [5.9, 2.32, 8.89], "Zn100": [7.08, 7.7, 5.61], "Zn101": [2.95, 5.79, 2.3], "Zn102": [2.87, 3.06, 3.32], "Zn103": [9.0, 4.88, 5.54], "Zn104": [2.08, 3.57, 0.09], "Hf105": [1.59, 5.22, 5.44]}}, "gap_in_hse06_ev": 2.4, "gap_in_r2scan_ev": 1.2, "levels": [{"charges": "+1/0", "above_valence_edge_in_hse06_ev": 0.8, "below_conduction_edge_in_hse06_ev": 1.6, "above_valence_edge_in_r2scan_ev": 0.03, "notes_on_hse06": ["Here a carrier lies mainly on the film's atoms beyond the defect's first neighbours at charge +1, in a trap that the film has anyway or that the defect made."]}, {"charges": "0/−1", "above_valence_edge_in_hse06_ev": null, "below_conduction_edge_in_hse06_ev": null, "notes_on_hse06": ["Here there is no value, as a carrier is spread over the cell at charge −1."]}], "states_in_hse06": [{"charge": "+1", "unpaired_electrons": 1, "carriers": "some trapped elsewhere in the film", "lowest_of_the_charges_tried_at_fermi_levels": "below 0.80 eV", "formation_energy_in_r2scan_ev": -5.49, "correction_included_in_hse06_ev": 0.22, "bonds_of_the_added_Hf": "O at 1.98, O at 2.04, O at 2.05, O at 2.08, O at 2.12, O at 2.16 Å", "atoms_with_most_spin": [{"atom": "O15", "spin": 0.76, "from_the_added_atom_angstrom": 4.0, "bonds": "Zn at 1.95, Zn at 1.96, Zn at 2.25 Å"}, {"atom": "O57", "spin": 0.17, "from_the_added_atom_angstrom": 5.0, "bonds": "Sn at 2.02, Zn at 2.09, Sn at 2.11 Å"}], "unpaired_electrons_tried_in_either_method": [1], "starts": {"HSE06": 3, "r²SCAN": 15}, "largest_force_ev_per_angstrom": 0.019, "relaxed_positions_of_atoms_that_moved_over_0.15_angstrom": {"O3": [3.06, 6.93, 10.22], "O4": [1.75, 7.2, 5.38], "O6": [10.25, 6.24, 1.73], "O9": [8.03, 2.6, 9.64], "O15": [1.76, 7.18, 2.06], "O16": [9.98, 4.21, 10.64], "O26": [8.71, 6.68, 6.03], "O44": [5.8, 7.51, 9.62], "O55": [8.48, 5.21, 3.36], "O63": [7.5, 6.56, 0.76], "Sn80": [4.55, 6.21, 0.03], "Zn88": [4.89, 8.05, 7.99], "Zn91": [0.76, 7.38, 3.72], "Zn95": [11.1, 7.24, 0.37], "Zn99": [5.42, 1.95, 8.58], "Zn101": [3.05, 5.76, 2.42]}}, {"charge": "0", "unpaired_electrons": 0, "lowest_of_the_charges_tried_at_fermi_levels": "above 0.80 eV", "formation_energy_in_r2scan_ev": -5.46, "bonds_of_the_added_Hf": "O at 1.99, O at 2.04, O at 2.05, O at 2.07, O at 2.13, O at 2.16 Å", "unpaired_electrons_tried_in_either_method": [0], "starts": {"HSE06": 1, "r²SCAN": 7}, "largest_force_ev_per_angstrom": 0.016}, {"charge": "−1", "unpaired_electrons": 1, "carriers": "some spread over the cell", "bonds_of_the_added_Hf": "O at 1.99, O at 2.04, O at 2.05, O at 2.07, O at 2.12, O at 2.16 Å", "atoms_with_most_spin": [{"atom": "Sn73", "spin": 0.04, "from_the_added_atom_angstrom": 7.4, "bonds": "O at 1.99, O at 2.04, O at 2.05, O at 2.07, O at 2.11 Å"}], "unpaired_electrons_tried_in_either_method": [1], "starts": {"HSE06": 2, "r²SCAN": 7}, "largest_force_ev_per_angstrom": 0.02}]}